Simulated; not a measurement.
{"material": "amorphous SiO₂/largely crystalline HfO₂ with an oxide layer of Hg", "family": "dipole layers between amorphous silica and largely crystalline hafnia", "design": {"dopant": "Hg", "codopant": null, "share": 50}, "added_cations_1e14_per_cm2": {"Hg": 7.26}, "method": "Learned potentials made this structure. NEP89 quenched the two films, and PET-MAD relaxed them, and then, with every mass set to 25 u, melted the middle of the stack at 5000 K, held it at 3200 K for 4.5 ps, cooled it to 1400 K in 9 ps and then to 100 K, and relaxed it. r²SCAN at 500 eV (PAW, Γ point, dipole correction) then relaxed it for up to 12 steps, towards 0.12 eV/Å. Atoms tagged 0 stayed where the potentials put them, and those tagged 2 moved as one body. The undoped stacks' and crystalline oxides' values were calculated beforehand in the DFT code, with the same PAW files. A threshold shift is the vacuum step of a blank, which is the same stack with a layer of HfO₂, less this stack's.", "check_against_measurements": "This method missed its check: for six elements, differences between mean shifts were 0.32 V off, where 0.25 was allowed and predicting no change gives 0.44. That supports a large change's direction, and not its size. The other quantities are unchecked. No measured shift was compared for Hg.", "limits": "There is no silicon channel, gate metal or fixed charge, and the layer was put at the interface by hand. The potentials have no explicit long-range electrostatics. PET-MAD's energies favour large dipoles more than r²SCAN's do, so it probably exaggerates differences between layers. The slab's free faces can set its gap. The melt's height is fixed by an assumed volume for each oxide, which the added thickness mostly repeats.", "note": "This is one small glass. Its step scatters from glass to glass by 0.6 to 1.2 V, depending on the layer, so only the mean of many is a prediction. A state's shares are as the DFT code divides it among the atoms, and another division would give other shares.", "zero_of_the_shifts": "The blank only adds HfO₂ to HfO₂, which should shift nothing, yet its vacuum step lies 0.26 ± 0.05 V from that of the stack with no layer, for an unknown cause. So the zero of these shifts is unsure by about that much, and those from the blank were mostly more negative than the measured ones.", "left_out_of_the_mean_because": "the gap was under 0.2 eV", "r2SCAN": {"vacuum_step_hafnia_less_silica_eV": 0.115, "slab_gap_eV": 0.005, "highest_filled_state_shares": {"Si": 0.04, "O": 0.96, "Hf": 0.0, "Hg": 0.0}, "lowest_empty_state_shares": {"Si": 0.0, "O": 0.96, "Hf": 0.04, "Hg": 0.0}, "threshold_shift_V": -0.511, "largest_force_left_eV_per_angstrom": 0.056, "dopants": {"Hg": {"effective_coordination_number": 2.19, "oxygen_bond_angstrom": 2.119, "share_of_its_oxygens_on_Si": 0.53, "share_of_its_oxygens_on_Hf": 0.59}}, "Si_O_Si_bridges": 39, "oxygens_on_one_Si": 18, "O_O_bonds": 0}, "structure_from_the_learned_potentials": {"cell_angstrom": [10.5, 10.5, 30.0], "elements": "Si O O Si Si Si Si O O Si Si O Si O O O O O O Si O O Si O O O O Si O Si O Si O O O O O O Si O O O Si O Si O Si Si O Si O Si Si O O Si O O O O O O O Si O Si O O O O O O O O O O Hf O O O O O O Hf Hf O Hf Hf Hf Hf O Hf O O Hf Hf Hf O O O O O O Hf Hf O O O O O O O Hf O O Hf O O O O O Hf O Hf O O O O O O O Hf O Hf O Hf Hf O O O Hf O Hf Hf O Hg Hg O O O Hg O Hg Hg Hg O O O Hg Hg", "tags": "1110011111001010100011011001101010001010101110000111001010011011011101011112112112111111121112112111212211211121221112212111221212211211211122111111111111111111", "positions_angstrom": [[0.406, 4.26, 18.936], [3.881, 4.141, 10.638], [3.393, 7.99, 11.593], [3.596, 3.694, 6.598], [5.059, 10.08, 8.418], [9.284, 3.485, 11.647], [10.261, 3.159, 16.111], [9.449, 10.038, 12.308], [1.264, 3.458, 20.059], [1.941, 7.323, 11.706], [6.963, 6.134, 8.185], [6.933, 4.547, 8.476], [10.285, 0.53, 11.301], [4.485, 0.013, 5.208], [5.557, 3.616, 12.73], [4.47, 0.942, 7.722], [3.138, 2.122, 13.552], [0.477, 1.61, 7.865], [4.698, 9.013, 7.27], [1.615, 8.083, 7.057], [5.389, 6.03, 11.593], [10.301, 5.856, 9.319], [4.222, 6.594, 6.551], [0.241, 4.206, 11.356], [8.111, 3.868, 10.603], [10.227, 4.294, 7.207], [6.672, 10.283, 8.584], [4.335, 9.256, 11.29], [3.496, 4.904, 13.15], [5.058, 1.201, 6.205], [9.453, 1.912, 11.511], [3.952, 9.093, 5.806], [10.104, 0.058, 9.742], [4.401, 7.62, 5.27], [2.312, 8.982, 5.848], [0.42, 6.954, 6.984], [1.97, 5.976, 10.778], [8.428, 6.353, 7.483], [4.193, 2.951, 9.56], [5.656, 6.439, 7.293], [0.837, 8.338, 11.149], [4.059, 3.789, 8.146], [2.513, 0.781, 12.814], [3.27, 1.721, 9.878], [7.21, 3.262, 9.381], [4.502, 2.638, 5.754], [7.608, 0.792, 7.686], [0.862, 3.185, 7.682], [8.03, 2.126, 8.557], [6.451, 7.155, 11.152], [1.337, 0.901, 11.677], [0.929, 4.962, 10.096], [9.959, 5.845, 7.724], [2.048, 3.235, 6.582], [7.739, 6.929, 12.105], [10.395, 0.1, 8.119], [6.832, 7.023, 9.568], [1.39, 3.783, 9.109], [3.802, 5.15, 5.95], [4.301, 9.648, 9.744], [3.87, 10.452, 12.277], [8.996, 0.065, 7.256], [8.758, 2.767, 15.57], [4.602, 4.662, 11.945], [0.916, 9.347, 7.858], [7.343, 2.97, 16.361], [5.806, 2.621, 9.807], [5.844, 8.647, 11.535], [6.688, 1.162, 6.37], [1.692, 6.924, 13.297], [2.917, 7.122, 7.466], [9.088, 4.056, 13.125], [6.266, 5.926, 21.862], [1.136, 8.112, 20.449], [6.529, 3.682, 20.33], [6.799, 0.064, 24.792], [4.442, 3.472, 14.499], [9.629, 0.277, 17.209], [8.729, 5.84, 23.152], [9.827, 7.531, 18.083], [5.737, 5.322, 14.86], [9.993, 3.8, 22.411], [10.085, 3.456, 17.735], [7.882, 4.022, 19.086], [3.84, 8.873, 17.457], [4.908, 5.644, 17.956], [1.47, 0.086, 15.854], [5.112, 6.375, 20.159], [0.202, 2.129, 21.398], [5.327, 5.64, 23.662], [9.176, 7.301, 20.995], [5.769, 2.11, 21.612], [6.756, 8.177, 20.769], [3.639, 9.232, 23.62], [5.729, 9.791, 19.993], [10.387, 5.742, 21.845], [7.666, 7.418, 22.446], [7.515, 2.266, 17.808], [3.904, 10.194, 20.8], [1.751, 10.398, 13.925], [6.711, 4.642, 24.636], [1.496, 0.744, 20.529], [0.431, 7.341, 22.916], [5.559, 9.683, 23.602], [0.819, 8.74, 18.682], [9.574, 9.705, 19.868], [7.473, 2.507, 22.702], [7.23, 6.088, 18.968], [1.396, 5.208, 18.106], [7.627, 7.5, 16.116], [2.051, 2.303, 22.537], [0.214, 4.616, 15.427], [2.803, 0.375, 22.365], [6.125, 7.711, 23.772], [9.195, 2.276, 19.972], [3.265, 4.516, 17.898], [3.98, 2.294, 20.622], [6.444, 0.096, 21.985], [4.685, 3.927, 22.639], [2.018, 10.288, 17.924], [3.572, 6.372, 24.164], [3.01, 3.883, 21.605], [3.691, 4.918, 19.962], [8.446, 0.711, 18.89], [8.608, 9.098, 23.063], [9.952, 0.632, 22.507], [7.323, 9.468, 18.53], [8.964, 2.227, 24.742], [6.65, 1.091, 19.895], [1.9, 5.466, 22.13], [4.519, 1.118, 23.188], [3.098, 1.079, 19.234], [4.72, 7.689, 15.96], [8.241, 0.756, 23.623], [2.342, 7.693, 17.858], [10.31, 9.083, 21.793], [8.365, 3.883, 23.837], [9.704, 4.987, 19.779], [3.901, 7.237, 21.472], [7.355, 4.503, 16.955], [2.522, 7.499, 22.92], [1.518, 9.43, 22.668], [6.211, 6.24, 16.587], [8.231, 7.794, 19.233], [3.374, 4.429, 15.86], [7.647, 10.31, 13.396], [0.464, 6.662, 16.14], [0.638, 8.767, 15.989], [0.827, 2.028, 15.753], [3.136, 2.589, 17.979], [9.501, 7.703, 11.587], [6.033, 2.591, 15.501], [8.641, 9.244, 16.265], [7.431, 4.925, 13.803], [3.293, 7.217, 14.579], [4.996, 8.056, 18.923], [3.539, 10.168, 15.816], [4.616, 0.042, 18.363], [1.4, 4.445, 13.618], [5.392, 10.343, 14.73]]}, "structure_after_r2SCAN": {"cell_angstrom": [10.5, 10.5, 30.0], "elements": "Si O O Si Si Si Si O O Si Si O Si O O O O O O Si O O Si O O O O Si O Si O Si O O O O O O Si O O O Si O Si O Si Si O Si O Si Si O O Si O O O O O O O Si O Si O O O O O O O O O O Hf O O O O O O Hf Hf O Hf Hf Hf Hf O Hf O O Hf Hf Hf O O O O O O Hf Hf O O O O O O O Hf O O Hf O O O O O Hf O Hf O O O O O O O Hf O Hf O Hf Hf O O O Hf O Hf Hf O Hg Hg O O O Hg O Hg Hg Hg O O O Hg Hg", "tags": "1110011111001010100011011001101010001010101110000111001010011011011101011112112112111111121112112111212211211121221112212111221212211211211122111111111111111111", "positions_angstrom": [[0.255, 3.671, 18.972], [3.753, 3.919, 10.698], [3.274, 7.925, 11.521], [3.596, 3.694, 6.598], [5.059, 10.08, 8.418], [9.252, 3.405, 11.648], [10.132, 2.609, 16.138], [9.311, 9.93, 12.26], [1.097, 2.846, 20.097], [1.869, 7.194, 11.73], [6.963, 6.134, 8.185], [6.933, 4.547, 8.476], [10.202, 0.417, 11.308], [4.485, 0.013, 5.208], [5.468, 3.35, 12.722], [4.47, 0.942, 7.722], [2.999, 1.84, 13.635], [0.477, 1.61, 7.865], [4.698, 9.013, 7.27], [1.615, 8.083, 7.057], [5.284, 5.817, 11.595], [10.265, 5.834, 9.321], [4.222, 6.594, 6.551], [0.171, 4.159, 11.332], [8.047, 3.8, 10.644], [10.227, 4.294, 7.207], [6.672, 10.283, 8.584], [4.285, 9.132, 11.274], [3.421, 4.629, 13.214], [5.058, 1.201, 6.205], [9.446, 1.84, 11.514], [3.952, 9.093, 5.806], [10.077, 0.013, 9.728], [4.401, 7.62, 5.27], [2.312, 8.982, 5.848], [0.42, 6.954, 6.984], [1.963, 5.891, 10.754], [8.428, 6.353, 7.483], [4.179, 2.905, 9.509], [5.656, 6.439, 7.293], [0.691, 8.161, 11.24], [4.059, 3.789, 8.146], [2.429, 0.514, 12.857], [3.224, 1.643, 9.702], [7.19, 3.252, 9.373], [4.502, 2.638, 5.754], [7.608, 0.792, 7.686], [0.862, 3.185, 7.682], [8.03, 2.126, 8.557], [6.358, 6.963, 11.199], [1.268, 0.713, 11.722], [0.877, 4.926, 10.101], [9.959, 5.845, 7.724], [2.048, 3.235, 6.582], [7.612, 6.737, 12.193], [10.395, 0.1, 8.119], [6.796, 6.927, 9.619], [1.39, 3.783, 9.109], [3.802, 5.15, 5.95], [4.336, 9.624, 9.753], [3.835, 10.331, 12.261], [8.996, 0.065, 7.256], [8.627, 2.241, 15.57], [4.521, 4.437, 11.998], [0.916, 9.347, 7.858], [7.214, 2.413, 16.378], [5.775, 2.591, 9.762], [5.746, 8.452, 11.568], [6.688, 1.162, 6.37], [1.675, 6.707, 13.288], [2.917, 7.122, 7.466], [9.092, 3.949, 13.144], [6.096, 5.298, 21.896], [0.989, 7.517, 20.504], [6.361, 3.127, 20.337], [6.621, -0.546, 24.834], [4.383, 3.112, 14.516], [9.504, -0.343, 17.311], [8.551, 5.23, 23.194], [9.704, 7.009, 18.133], [5.669, 4.856, 14.943], [9.815, 3.19, 22.453], [9.917, 2.881, 17.773], [7.754, 3.432, 19.093], [3.68, 8.306, 17.513], [4.813, 5.009, 18.047], [1.387, -0.47, 15.831], [5.009, 5.722, 20.136], [0.023, 1.522, 21.444], [5.149, 5.031, 23.704], [9.023, 6.695, 21.057], [5.617, 1.555, 21.622], [6.596, 7.561, 20.808], [3.462, 8.622, 23.662], [5.554, 9.174, 20.041], [10.213, 5.125, 21.894], [7.488, 6.809, 22.488], [7.364, 1.652, 17.808], [3.736, 9.582, 20.854], [1.73, 10.006, 13.896], [6.533, 4.032, 24.678], [1.325, 0.133, 20.556], [0.253, 6.731, 22.958], [5.381, 9.073, 23.644], [0.668, 8.23, 18.751], [9.394, 9.101, 19.947], [7.295, 1.897, 22.744], [7.102, 5.526, 18.994], [1.239, 4.632, 18.158], [7.528, 6.921, 16.114], [1.873, 1.694, 22.579], [0.134, 4.062, 15.502], [2.625, -0.235, 22.406], [5.947, 7.101, 23.814], [9.02, 1.676, 20.006], [3.12, 3.959, 17.925], [3.814, 1.683, 20.676], [6.266, -0.514, 22.026], [4.507, 3.317, 22.68], [1.886, 9.741, 17.923], [3.395, 5.762, 24.206], [2.832, 3.28, 21.638], [3.524, 4.334, 20.014], [8.298, 0.113, 18.907], [8.43, 8.488, 23.105], [9.774, 0.022, 22.549], [7.156, 8.881, 18.59], [8.786, 1.618, 24.783], [6.494, 0.509, 19.974], [1.722, 4.856, 22.171], [4.342, 0.508, 23.23], [2.934, 0.51, 19.257], [4.603, 7.115, 16.094], [8.063, 0.146, 23.664], [2.159, 7.151, 17.922], [10.125, 8.483, 21.864], [8.187, 3.273, 23.879], [9.55, 4.392, 19.82], [3.819, 6.604, 21.574], [7.226, 3.928, 17.017], [2.345, 6.889, 22.962], [1.34, 8.82, 22.71], [6.108, 5.716, 16.695], [8.116, 7.23, 19.3], [3.268, 3.968, 15.901], [7.538, 10.065, 13.404], [0.36, 6.127, 16.206], [0.533, 8.24, 15.937], [0.656, 1.434, 15.816], [3.009, 2.037, 18.029], [9.386, 7.49, 11.701], [5.904, 2.092, 15.498], [8.512, 8.667, 16.284], [7.382, 4.573, 13.908], [3.236, 6.855, 14.603], [4.816, 7.444, 18.981], [3.449, 9.579, 15.836], [4.47, -0.536, 18.432], [1.344, 4.159, 13.705], [5.289, 9.887, 14.76]]}, "run_times": ["melt and quench of 2 cells with the learned potential PET-MAD, 64 runs (160 atoms): 2,447 to 7,797 s each on 4 vCPUs (AMD EPYC, Intel Xeon).", "r²SCAN relaxation, 121 runs (160 atoms): 114 to 1,939 s each on 16 vCPUs (AMD EPYC, Intel Xeon).", "HSE06 single point, 3 runs (160 atoms): 553 to 1,151 s each on 16 vCPUs (AMD EPYC, Intel Xeon)."]}